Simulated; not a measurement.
{"title": "A matched pair for the selective deposition of Mo: MoCp₂H₂, with no inhibitor, on Si₃N₄ and on SiO₂", "precursor": "MoCp₂H₂ [bis(cyclopentadienyl)dihydridomolybdenum]", "co-reactant": "H₂ [hydrogen]", "series": ["Selective deposition: MoCp₂H₂ [bis(cyclopentadienyl)dihydridomolybdenum], with no inhibitor, on two surfaces. The first is each member in turn, and the second is amorphous SiO₂ with 4.1 OH per nm²", "Selective deposition: each precursor, with no inhibitor, on two surfaces. The first is amorphous Si₃N₄ with 4.3 NH₂ and 4.3 NH per nm², and the second is amorphous SiO₂ with 4.1 OH per nm²"], "method": "Plane-wave PAW DFT, on periodic slabs. Learned potentials quenched any glass and proposed the poses and paths, and r²SCAN+rVV10 refined the lowest, so it gives the structures, bond lengths and charges. The other functionals' energies are single points on those structures, with hybrids only where the slab has a gap. A lower pose or path may exist, and only a few sorts of first reaction were searched.", "known_errors": "Such calculations failed our test of whether they predict a measured selectivity. A kinetic rule, which we fixed beforehand, turned their energies into a call of growth on one surface, on the other, or with no selectivity. It was right for 22 of 50 published cases (44%), where always saying “no selectivity” is right for 25. Of the 25 selective cases it got 6 and had 3 backwards, and it called 9 of the other 25 selective. Where all the functionals agreed it was right for 19 of 38. On 24 further cases it got 11, as does that same guess. This tests the slabs, the energies and that rule together, and says nothing of any one energy's accuracy. The simpler comparisons of rates that are given here weren't tested themselves, and neither they nor the methods' agreement should be read as a forecast of whether or where a film grows. Each surface is one small, ideal patch, which is taken to stay as it is. A rate is that of the most reactive site that was found, however scarce, so a face with few such sites can seem as reactive as one with many. Steps, grain boundaries, dirt, later reactions, the precursor's decomposition in the gas and the growth of nuclei are left out, so a ratio of first steps' rates isn't a film's selectivity. This method's transition states missed our check against measurements: r²SCAN+rVV10 put 18 of 19, mostly of small molecules on silicon and metals, lower against the gas than experiments do, and was off by 0.38 eV on average (76% of their mean size, or 3.7 decades in a rate at 250 °C), and rev-vdW-DF2 by 0.30 eV (59%). A second check judged r²SCAN+rVV10's mean errors by pass marks that we fixed beforehand. Its measurements are mostly of small molecules, and its desorptions mostly of weakly bound ones, near 200 K. The 55 free-energy barriers to desorption from metals were 22% off, mostly too high, which passes, but is no better than guessing one value for all (rev-vdW-DF2 was 30% off, mostly too low, and misses). Without Au and Ag r²SCAN+rVV10's error is 32%, which would miss. The 31 on bare oxides and graphite were 18% off, which passes (rev-vdW-DF2 was 29% off, and misses). The 20 prefactors of desorption were 1.5 decades off, mostly too high, which only just passes, but is no better than guessing one value for all. The 16 free-energy barriers to a first reaction on metals were 26% off, mostly too low, which misses (rev-vdW-DF2 was 26% off, mostly too low, and misses). The 14 free-energy barriers to a layer's decomposition on metals were 51% off, mostly too high, which misses, and is no better than guessing one value for all (rev-vdW-DF2 was 50% off, and misses). The worst was four times too high, in a perfect layer that left its fragments no free site, and 3 more layers gave no value. The 10 chances that a precursor reacts at a collision were 4.2 decades off, too high in 8, which misses, and is no better than guessing one value for all (rev-vdW-DF2 was 4.0 decades off, too high in 8, and misses). About half of those references are our estimates from the dose that saturates a face, whereas the calculation is for its best site. The 12 chances that H₂ or CH₄ reacts at a collision with a metal were 1.6 decades off, too high in 12, which passes (rev-vdW-DF2 was 1.0 decades off, too high in 10, and passes). The 43 full layers' densities were 27% off, which misses. On metals the outcome was right for 42 of 43 molecules that react on heating, and 18 of 27 that leave whole, which misses. Another 5 of its slowest cases hadn't ended. No rate was checked for a precursor of Mo, Ru or Hf, on a native oxide, or for any precursor on a layer. The Si₃N₄ slab isn't in its lowest form. The values here count from the slab as it was prepared, unless they say otherwise. The SiO₂ slab isn't in its lowest form. The values here count from the slab as it was prepared, unless they say otherwise.", "definitions": "Energies are electronic ones, in eV, with no zero-point term. A binding energy, a top and a reaction energy count from the surface and the molecule apart, and are negative where they lie lower. A reaction's top is its highest saddle, or what stands in for one, and its products may lie higher still. Its barrier is that top above the whole molecule's bound state, as it's given. No barrier was searched between that state and the gas or a path's start, so the desorption barrier is taken as the binding's size. A reaction's values are those of the site where its path was followed, and its product may lie lower at another. A table of the fastest reaction's rates takes each method's own fastest at each temperature. A star marks what is bound to the surface, and ·H a molecule or ligand that has taken up a hydrogen.", "rates": {"about": "Rates are by transition-state theory, from each named method's energies on r²SCAN+rVV10's structures, with a value for each temperature. The spread is the range of the methods' logarithms. rev-vdW-DF2 and optB88-vdW are close kin, so their agreement shows little. Gases are ideal, with their translation, rigid rotation, symmetry number and spin. Calculated vibrations are r²SCAN+rVV10's harmonic ones, of the whole molecule and of the surface's light atoms that it engages. A small imaginary one counts as real, and any under 50 cm⁻¹ is raised to that. Estimated vibrations come from a rule of ours, which turns a gas's rigid motions into soft vibrations and is fitted to calculated ones, so their prefactors are only typical ones. On 919 calculated states, most of them outside that fit, it misses the free energy's thermal part by 12% on average (about 13-fold in a rate at 280 °C), and by far more with bulky ligands, so it's shifted to match a like calculated state where there is one. Where H₂ meets a precursor's fragment, the estimate for a top or an added product is instead the median of the like calculated ones, which misses those by 7% on average. Every site is taken to cover 0.2 nm², to match the calculated one, to ignore its neighbours and to trap each molecule that strikes it while it's empty. Desorption follows from that by detailed balance. “At once” marks a constant over kT/h, about 10¹³ s⁻¹, where this theory fails and no spread is given. A reaction's rate is how fast an unreacted site is converted for good, if that were its only reaction. A product can fall back until its by-product leaves, or until a further step uses it up, which is assumed to take a second. Only the time that a site spends unreacted is counted, so a rate can exceed that step's. The rate includes the wait for a molecule, so it can't exceed the collisions, and methods that all reach that limit may still differ on the barrier. Tunnelling, other conformers and a weakly bound molecule's free gliding are left out, so the spread isn't the whole error. These are single steps on an ideal face, and not rates of growth.", "celsius": [150, 250, 350], "pressures_Pa": {"precursor": 10, "co-reactant": 100}}, "surfaces": {"Si₃N₄": {"is": "amorphous Si₃N₄ with 4.3 NH₂ and 4.3 NH per nm²", "note": "This is one patch of 1.2 nm² of one glass, whose sites differ from each other and from other patches'. Its top has tetrahedra that share an edge, which may be unusually reactive.", "slab's_band_edges_from_the_vacuum_eV": {"r²SCAN+rVV10": {"highest_filled": -4.53, "lowest_empty": -0.76}, "HSE06-D3(BJ)": {"highest_filled": -5.15, "lowest_empty": -0.75}}}, "SiO₂": {"is": "amorphous SiO₂ with 4.1 OH per nm²", "note": "This is one patch of 1.5 nm² of one glass, whose sites differ from each other and from other patches'. It has strained small rings, and hollows about 5 Å deep.", "slab's_band_edges_from_the_vacuum_eV": {"r²SCAN+rVV10": {"highest_filled": -8.15, "lowest_empty": -1.93}, "HSE06-D3(BJ)": {"highest_filled": -9.09, "lowest_empty": -1.75}}}}, "precursor_on_the_clean_surfaces": {"Si₃N₄": {"cell": "1.16 nm², 105 atoms before the gas, 1×1 k-points and 510 eV", "whole_molecule": {"held_by": "1 dihydrogen bond between its H and the face's H", "shortest_distances_Å": {"its H to the face's H": 1.98}, "bader_charge_of_the_bound_molecule_e": 0.03, "binding_energy_eV": {"r²SCAN+rVV10": -0.87, "rev-vdW-DF2": -0.76, "optB88-vdW": -0.96, "HSE06-D3(BJ)": -0.99, "ωB97M-V": -0.96, "spread": "0.23 eV (26%)"}, "vibrations": "calculated", "desorption": {"log10_prefactor_per_second_at_250_C": 17.2, "log10_rate_constant_per_second": {"r²SCAN+rVV10": [8.2, 9.9, 11.1], "rev-vdW-DF2": [9.5, 11.0, 11.9], "optB88-vdW": [7.1, 9.1, 10.4], "HSE06-D3(BJ)": [6.7, 8.7, 10.1], "ωB97M-V": [7.1, 9.1, 10.3], "spread": [2.8, 2.3, 1.8]}}}, "fastest_reaction_by_r²SCAN+rVV10_at_250_C": {"equation": "N–H* + MoCp₂H₂ → N–MoH₂(C₅H₅)* + CpH", "sort": "exchange of its C₅H₅ with the face's N–H", "lengths_at_its_top_Å": {"N–H, parting": 1.36, "H–C, forming": 1.33, "Mo–N, forming": 2.17}, "barrier_eV": {"r²SCAN+rVV10": 2.27, "rev-vdW-DF2": 2.12, "optB88-vdW": 2.08, "HSE06-D3(BJ)": 2.42, "ωB97M-V": 2.75, "spread": "0.67 eV (30%)"}, "top_eV": {"r²SCAN+rVV10": 1.4, "rev-vdW-DF2": 1.36, "optB88-vdW": 1.12, "HSE06-D3(BJ)": 1.42, "ωB97M-V": 1.79, "spread": "0.67 eV (48%)"}, "reaction_energy_with_the_by_product_in_the_gas_eV": {"r²SCAN+rVV10": 1.8, "rev-vdW-DF2": 1.73, "optB88-vdW": 1.5, "HSE06-D3(BJ)": 1.7, "ωB97M-V": 1.82, "spread": "0.32 eV (18%)"}, "the_same_with_the_product_settled_to_a_lower_form_which_the_rates_do_not_use_eV": {"r²SCAN+rVV10": 1.36, "rev-vdW-DF2": 1.35, "optB88-vdW": 1.15, "HSE06-D3(BJ)": 1.21, "ωB97M-V": 1.31, "spread": "0.21 eV (15%)"}, "desorption_barrier_of_the_by_product_eV": {"r²SCAN+rVV10": 1.24, "rev-vdW-DF2": 1.16, "optB88-vdW": 1.24, "HSE06-D3(BJ)": 1.14, "ωB97M-V": 1.03, "spread": "0.21 eV (17%)"}, "vibrations": "calculated", "log10_prefactor_per_second_at_250_C": 11.7}, "log10_rate_of_the_fastest_reaction_per_site_per_second": {"r²SCAN+rVV10": [-17.6, -14.6, -12.5], "rev-vdW-DF2": [-17.1, -14.1, -12.1], "optB88-vdW": [-14.3, -11.9, -10.2], "HSE06-D3(BJ)": [-17.9, -14.8, -12.6], "ωB97M-V": [-22.2, -18.3, -15.6], "spread": [7.9, 6.4, 5.4]}, "other_reactions": [{"equation": "N–H* + MoCp₂H₂ → N–MoH(C₅H₅)₂* + H₂", "r²SCAN+rVV10": {"top_eV": 1.82, "reaction_energy_with_the_by_product_in_the_gas_eV": -0.03}}]}, "SiO₂": {"cell": "1.45 nm², 101 atoms before the gas, 1×1 k-points and 540 eV", "whole_molecule": {"held_by": "3 dihydrogen bonds between its H and the face's H", "shortest_distances_Å": {"its H to the face's H": 1.71}, "bader_charge_of_the_bound_molecule_e": 0.11, "binding_energy_eV": {"r²SCAN+rVV10": -1.25, "rev-vdW-DF2": -1.16, "optB88-vdW": -1.42, "HSE06-D3(BJ)": -1.36, "ωB97M-V": -1.31, "spread": "0.26 eV (21%)"}, "vibrations": "calculated", "desorption": {"log10_prefactor_per_second_at_250_C": 17.3, "log10_rate_constant_per_second": {"r²SCAN+rVV10": [3.9, 6.5, 8.2], "rev-vdW-DF2": [5.0, 7.4, 9.0], "optB88-vdW": [1.9, 4.9, 6.9], "HSE06-D3(BJ)": [2.5, 5.4, 7.3], "ωB97M-V": [3.2, 5.9, 7.7], "spread": [3.1, 2.5, 2.1]}}}, "fastest_reaction_by_r²SCAN+rVV10_at_250_C": {"equation": "O–H* + MoCp₂H₂ → O–MoH(C₅H₅)₂* + H₂", "doubts": ["Some of these results are doubtful; see the notes after them."], "sort": "exchange of its H with the face's O–H", "lengths_at_its_top_Å": {"O–H, parting": 2.14, "Mo–H, parting": 2.48, "H–H, forming": 0.76, "Mo–O, forming": 2.92}, "barrier_eV": {"r²SCAN+rVV10": 1.46, "rev-vdW-DF2": 1.37, "optB88-vdW": 1.24, "HSE06-D3(BJ)": 1.62, "ωB97M-V": 1.51, "spread": "0.38 eV (26%)"}, "top_eV": {"r²SCAN+rVV10": 0.21, "rev-vdW-DF2": 0.21, "optB88-vdW": -0.17, "HSE06-D3(BJ)": 0.25, "ωB97M-V": 0.2, "spread": "0.42 eV (200%)"}, "reaction_energy_with_the_by_product_in_the_gas_eV": {"r²SCAN+rVV10": -0.87, "rev-vdW-DF2": -0.86, "optB88-vdW": -1.23, "HSE06-D3(BJ)": -0.81, "ωB97M-V": -0.92, "spread": "0.42 eV (48%)"}, "desorption_barrier_of_the_by_product_eV": {"r²SCAN+rVV10": 0.06, "rev-vdW-DF2": 0.06, "optB88-vdW": 0.08, "HSE06-D3(BJ)": 0.08, "ωB97M-V": 0.08, "spread": "0.02 eV"}, "vibrations": "calculated", "log10_prefactor_per_second_at_250_C": 13.0, "notes_on_the_results": {"doubts": ["Bonds changed as its surface was relaxed, so that may differ from its description."]}}, "log10_rate_of_the_fastest_reaction_per_site_per_second": {"r²SCAN+rVV10": [-3.8, -2.7, -2.3], "rev-vdW-DF2": [-3.3, -2.7, -2.3], "optB88-vdW": [-1.0, 0.9, 0.8], "HSE06-D3(BJ)": [-5.5, -3.2, -2.7], "ωB97M-V": [-4.3, -2.7, -2.3], "spread": [4.5, 4.1, 3.5]}, "other_reactions": [{"equation": "O–H* + MoCp₂H₂ → O–MoH₂(C₅H₅)* + CpH", "r²SCAN+rVV10": {"top_eV": 0.04, "reaction_energy_with_the_by_product_in_the_gas_eV": 1.22}}]}}, "co_reactant_on_what_the_precursor_leaves_at_250_C": {"Si₃N₄": {"the_fragment": "It's the product of N–H* + MoCp₂H₂ → N–MoH₂(C₅H₅)* + CpH. The fragment is taken as given. By r²SCAN+rVV10 at 250 °C and 10 Pa it forms at 10^-14.6 s⁻¹ for each site. An atom that is called the face's may be the fragment's.", "cell": "1.16 nm², 117 atoms before the gas, 1×1 k-points and 510 eV", "doubts": ["Some of these results are doubtful; see the notes after them."], "whole_molecule": {"held_by": "2 bonds between its H and the face's Mo", "shortest_distances_Å": {"its H to the face's Mo": 1.82}, "its_most_stretched_bond": "H–H, by 19%", "bader_charge_of_the_bound_molecule_e": -0.14, "binding_energy_eV": {"r²SCAN+rVV10": -0.22, "rev-vdW-DF2": -0.19, "optB88-vdW": -0.19, "HSE06-D3(BJ)": -0.21, "ωB97M-V": -0.14, "spread": "0.08 eV (36%)"}, "vibrations": "calculated", "desorption": {"log10_rate_constant_per_second": {"r²SCAN+rVV10": ["at once", "at once", "at once"], "rev-vdW-DF2": ["at once", "at once", "at once"], "optB88-vdW": ["at once", "at once", "at once"], "HSE06-D3(BJ)": ["at once", "at once", "at once"], "ωB97M-V": ["at once", "at once", "at once"]}}}, "fastest_reaction_by_r²SCAN+rVV10_at_250_C": {"equation": "MoH₂(C₅H₅)* + H₂ → MoH₃(C₅H₅)* + H*, with that H on an atom that held the fragment", "doubts": ["Some of these results are doubtful; see the notes after them."], "sort": "scission of its H–H bond across the fragment's bond to the face", "lengths_at_its_top_Å": {"H–H, parting": 0.98, "H–N, forming": 1.38, "Mo–H, forming": 1.9}, "bader_charge_of_the_gas's_atoms_at_its_end_e": -0.03, "barrier_eV": {"r²SCAN+rVV10": 0.77, "rev-vdW-DF2": 0.76, "optB88-vdW": 0.82, "HSE06-D3(BJ)": 0.73, "ωB97M-V": 0.78, "spread": "0.09 eV (12%)"}, "top_eV": {"r²SCAN+rVV10": 0.55, "rev-vdW-DF2": 0.57, "optB88-vdW": 0.63, "HSE06-D3(BJ)": 0.52, "ωB97M-V": 0.64, "spread": "0.12 eV (22%)"}, "reaction_energy_eV": {"r²SCAN+rVV10": -0.09, "rev-vdW-DF2": -0.03, "optB88-vdW": -0.01, "HSE06-D3(BJ)": -0.16, "ωB97M-V": -0.16, "spread": "0.15 eV"}, "vibrations": "calculated", "log10_prefactor_per_second_at_250_C": 13.2, "notes_on_the_results": {"doubts": ["By r²SCAN+rVV10 at 250 °C its product mostly falls back, so its rate rests on the assumed further step, and would be higher if that is quicker."]}}, "log10_rate_of_the_fastest_reaction_per_site_per_second": {"r²SCAN+rVV10": [-10.4, -10.3, -10.2], "rev-vdW-DF2": [-11.2, -10.9, -9.6], "optB88-vdW": [-11.4, -11.1, -9.9], "HSE06-D3(BJ)": [-9.7, -9.7, -9.7], "ωB97M-V": [-9.6, -9.6, -9.7], "spread": [1.8, 1.5, 0.6]}, "other_reactions": [{"equation": "MoH₂(C₅H₅)* + H₂ → MoH₃* + CpH", "doubts": ["Some of these results are doubtful; see the notes after them."], "r²SCAN+rVV10": {"top_eV": 0.39, "reaction_energy_with_the_by_product_in_the_gas_eV": 2.35, "the_same_with_the_product_settled_to_a_lower_form_which_the_rates_do_not_use_eV": 2.17}, "notes_on_the_results": {"doubts": ["At 250 °C its product mostly falls back.", "Another proposed path, which might be lower, came to nothing in DFT."]}}], "notes_on_the_results": {"doubts": ["The face has rearranged under the bound molecule, in that 1 of its Mo–N bonds parted. The binding includes that, and no barrier to it was searched for.", "D3's coefficients for Mo switch near these structures, by a step of about 0.14 eV for each such atom, so HSE06-D3(BJ)'s values are less sure."]}}, "SiO₂": {"the_fragment": "It's the product of O–H* + MoCp₂H₂ → O–MoH(C₅H₅)₂* + H₂. The fragment is taken as given. By r²SCAN+rVV10 at 250 °C and 10 Pa it forms at 10^-2.7 s⁻¹ for each site. That first reaction has doubts of its own. An atom that is called the face's may be the fragment's.", "cell": "1.45 nm², 122 atoms before the gas, 1×1 k-points and 540 eV", "whole_molecule": {"held_by": "no bond or hydrogen bond, going by distances", "shortest_distances_Å": {"its H to the face's H": 2.27}, "bader_charge_of_the_bound_molecule_e": 0.0, "binding_energy_eV": {"r²SCAN+rVV10": -0.14, "rev-vdW-DF2": -0.14, "optB88-vdW": -0.16, "HSE06-D3(BJ)": -0.17, "ωB97M-V": -0.14, "spread": "0.03 eV (21%)"}, "vibrations": "calculated", "desorption": {"log10_prefactor_per_second_at_250_C": 13.1, "log10_rate_constant_per_second": {"r²SCAN+rVV10": [12.6, 12.7, 12.7], "rev-vdW-DF2": [12.5, 12.6, 12.7], "optB88-vdW": [12.3, 12.5, 12.6], "HSE06-D3(BJ)": [12.2, 12.4, 12.5], "ωB97M-V": [12.5, 12.6, 12.7], "spread": [0.4, 0.3, 0.2]}}}, "fastest_reaction_by_r²SCAN+rVV10_at_250_C": {"equation": "MoH(C₅H₅)₂* + H₂ → MoH₂(C₅H₅)₂* + H*, with that H on an atom that held the fragment, and then MoC₁₀H₁₂ leaves to the gas", "doubts": ["Its top is the highest structure on the lowest way through all that DFT's search calculated, and may be no true saddle.", "Some of these results are doubtful; see the notes after them."], "sort": "scission of its H–H bond across the fragment's bond to the face", "lengths_at_its_top_Å": {"H–H, parting": 0.76, "H–O, forming": 2.15, "Mo–H, forming": 2.48}, "barrier_eV": {"r²SCAN+rVV10": 1.22, "rev-vdW-DF2": 1.21, "optB88-vdW": 1.22, "HSE06-D3(BJ)": 1.23, "ωB97M-V": 1.26, "spread": "0.05 eV (4%)"}, "top_eV": {"r²SCAN+rVV10": 1.08, "rev-vdW-DF2": 1.07, "optB88-vdW": 1.06, "HSE06-D3(BJ)": 1.07, "ωB97M-V": 1.12, "spread": "0.06 eV (6%)"}, "reaction_energy_with_the_by_product_in_the_gas_eV": {"r²SCAN+rVV10": 0.87, "rev-vdW-DF2": 0.86, "optB88-vdW": 1.23, "HSE06-D3(BJ)": 0.81, "ωB97M-V": 0.92, "spread": "0.42 eV (48%)"}, "desorption_barrier_of_the_by_product_eV": {"r²SCAN+rVV10": 1.19, "rev-vdW-DF2": 1.1, "optB88-vdW": 1.38, "HSE06-D3(BJ)": 1.29, "ωB97M-V": 1.21, "spread": "0.28 eV (24%)"}, "vibrations": "calculated", "log10_prefactor_per_second_at_250_C": 11.6, "notes_on_the_results": {"doubts": ["An approximate top stands in for its transition state, so its rate is rough.", "Its by-product was taken away and the rest relaxed. A short scan of any bond that held it met nothing harder than the reaction itself, but no saddle was searched for, so the rate is an upper limit."]}}, "log10_rate_of_the_fastest_reaction_per_site_per_second": {"r²SCAN+rVV10": [-9.2, -6.6, -4.8], "rev-vdW-DF2": [-9.0, -6.5, -4.7], "optB88-vdW": [-8.9, -6.4, -4.6], "HSE06-D3(BJ)": [-9.0, -6.4, -4.7], "ωB97M-V": [-9.7, -7.0, -5.1], "spread": [0.8, 0.6, 0.5]}, "other_reactions": [{"equation": "MoH(C₅H₅)₂* + H₂ → MoH₂(C₅H₅)* + CpH", "doubts": ["Some of these results are doubtful; see the notes after them."], "r²SCAN+rVV10": {"top_eV": 1.73, "reaction_energy_with_the_by_product_in_the_gas_eV": 2.04}, "notes_on_the_results": {"doubts": ["Its top is a constrained structure, and no saddle."]}}]}}, "comparison": {"about": "These are calculated steps on ideal slabs, and no forecast of whether or where a film grows, even where the methods agree. A rule that we built on such steps called 22 of 50 published cases of selective deposition rightly (44%), where always saying “no selectivity” gets 25. What follows comes from the same states as the rates above. The precursor's uptake is how often an empty site gains it for at least a second. Where the bound molecule stays that long, every collision is assumed to count, less any that a calculated saddle before that state turns back. Otherwise it's the collisions times the chance of its likeliest reaction that leaves its central atom there. It has a range where a product can fall back or carry that atom off, or where the whole molecule, if it ignored its neighbours, would fill most sites but leaves within a second, as the further step that uses that state up takes a second or no time. Where r²SCAN+rVV10 has a by-product leave within that second, its calculated exit is the further step, and gives no range.", "log10_of_the_precursor's_uptake_on_Si₃N₄_over_that_on_SiO₂": {"r²SCAN+rVV10": ["-21.8 to -14.4", -11.8, -10.1], "rev-vdW-DF2": ["-16.8 to -13.8", -11.4, -9.8], "optB88-vdW": ["-18.5 to -15.6", -12.8, -11.0], "HSE06-D3(BJ)": ["-22.1 to -14.1", -11.6, -10.0], "ωB97M-V": ["-26.4 to -19.0", -15.6, -13.3], "spread": [9.6, 4.2, 3.5]}, "at_250_C": "By r²SCAN+rVV10, on Si₃N₄ the precursor is taken up by reacting (N–H* + MoCp₂H₂ → N–MoH₂(C₅H₅)* + CpH), at under 10^-10 s⁻¹. On SiO₂ the precursor is taken up by reacting (O–H* + MoCp₂H₂ → O–MoH(C₅H₅)₂* + H₂), at about 10^-3 s⁻¹. Its calculated uptake is at least tenfold faster on SiO₂ by all 5 methods."}, "run_times": {"about": "Measured hours of all the calculations that this pair draws on, most of which other records share. A card is a GPU.", "programs": ["dft", "dft", "PET-MAD-S 1.6.0", "simple-dftd3 1.7"], "r²SCAN+rVV10": {"core_hours": 533.06, "card_hours": 0.19}, "rev-vdW-DF2": {"core_hours": 23.29}, "optB88-vdW": {"core_hours": 20.95}, "HSE06-D3(BJ)": {"core_hours": 60.87, "card_hours": 0.07}, "ωB97M-V": {"core_hours": 246.12, "card_hours": 0.17}, "searches, and other runs": {"core_hours": 299.61, "card_hours": 0.34}}}